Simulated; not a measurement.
{"formula": "AlAsTe", "space_group": "P2_13", "property": "band gap under pressure", "method": {"name": "r²SCAN, from cells of slightly less and more volume with the shape and atoms relaxed, at 0 K", "program": "dft", "known_error": "In our tests of r²SCAN on nine mostly stiff crystals without moments, the gap's dE/d ln V was on average 1.0 eV from the measured one and its dE/dP 7 meV per GPa, though a soft crystal's error per GPa can be many times that."}, "notes": ["The slopes leave out spin–orbit coupling, which can change them."], "caution": "The crystal's structure or ground state is in some doubt; see the notes after the results.", "structure": {"cell": {"a": 6.513}, "sites": [["Al", "4a", 0.2771, 0.2771, 0.2771], ["As", "4a", 0.8648, 0.8648, 0.8648], ["Te", "4a", 0.635, 0.635, 0.635]], "relaxed_in": "r²SCAN", "starting_structure": "a calculated one from the Alexandria database"}, "values": {"gap_slope_with_pressure_meV_per_GPa": -18.1, "gap_slope_with_log_volume_eV": 1.22, "least_direct_gap_slope_with_log_volume_eV": 2.13, "hydrostatic_bulk_modulus_GPa": 67.8}, "ground_state": {"method": "r²SCAN", "program": "dft", "energy_above_hull_meV_per_atom": 92, "band_gap_eV": 0.68, "band_gap_with_spin_orbit_eV": 0.65, "magnetic_order": "none"}, "notes_on_the_results": {"notes": ["With 2% less and more volume (steps of 0.02 in ln V), and the shape and atoms relaxed, the pressure changes by +1.42 and −1.29 GPa, which is a bulk modulus of 67.8 GPa.", "The r²SCAN gap changes by −26 meV when squeezed and by +23 meV when stretched, so dE/d ln V is 1.22 eV and dE/dP is −18.1 meV per GPa.", "The least direct gap changes by −45 meV when squeezed and by +40 meV when stretched, so its dE/d ln V is 2.13 eV and its dE/dP is −31.4 meV per GPa.", "The remaining notes are on the crystal's structure and ground state.", "Without spin–orbit coupling, a narrow gap in r²SCAN of a compound of Sb, Te, Hg or Tl can be too wide as well as too narrow."]}, "run_times": {"this_property": ["r²SCAN relaxation in a fixed cell, 3 runs (12 atoms, 128 k-points): from 42 s (3 steps) to 65 s (4 steps) on 4 vCPUs (Intel Xeon), summing to 2.5 min.", "r²SCAN single point with band energies, 3 runs (12 atoms, 5×5×5 k-mesh, bands at 32 k-points): 30 to 31 s each on 4 vCPUs (Intel Xeon), summing to 91 s.", "Together these used 16 vCPU-minutes."]}}